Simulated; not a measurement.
{"series": "the O 1s line of O that is bonded to two Pt and one Si at an interface, from that of the amorphous SiO₂ there, by the stack", "what_changes": "the stack, and the atom's own place and strain", "about": "These values are gathered from the members' own records, and the series may have further members that aren't given here. A pair of members is compared in the methods that have both. The methods disagree on it if two put it in opposite orders, each by more than any stated margin, and it's otherwise too close to tell if one is within that margin. Signs are counted likewise. A percentage is null where the mean size is within the margin. Agreement between methods doesn't show that they're right.", "quantities": [{"quantity": "its shift, in eV", "methods_and_checks": ["XPS binding energies by ΔSCF in VASP 6.6.1, with plane waves to 420 eV and PAW potentials, in the meta-GGA r²SCAN, the meta-GGA LAK and the GGA PBEsol, each self-consistent. A binding energy is the total energy with one core electron taken from one atom, less the ground state's, with the atoms held. The valence electrons relax about the hole. The hole is spherical and has no spin, and the other core electrons are frozen, so there are no multiplets, spin–orbit splittings, satellites or widths. The structures were relaxed beforehand in our DFT code's r²SCAN. The runs have the one k-point (¼, ¼, 0), 0.2 eV of Gaussian smearing and no spin. The electron goes to the Fermi level, so the cell stays neutral. The hole's periodic images are removed by this study's own model of a Gaussian charge between grounded plates, with the oxide's calculated optical permittivity. The metal's electrons screen the hole, partly on its own atom, whose gain is counted in the bands within about 1 eV of the Fermi level. Holes are made only in the metal and within about 5.5 Å of it, since in so small a cell a further one and its images can pull the oxide's conduction band down to the Fermi level. Each binding energy is calculated as a difference from the same line in a gas, and put on an absolute scale by the measured O 1s at 539.9 eV in H₂O (as given in Huang, J. Chem. Theory Comput., 20, 7990, 2024). A shift uses no measured value. Against measurements, this study's HSE06 values (r²SCAN's at metals) were off on average by 0.32 eV (28.4%) in 55 shifts of atoms at interfaces or defects (with the right sign in 50 of the 51 of 0.3 eV or more), 0.33 eV (12.1%) in 16 shifts between layers (with the right sign in 16 of the 16 of 0.3 eV or more) and 0.42 eV (42% of a typical shift of 1 eV) in 38 lines counted from another element's or from a metal's Fermi level. Our marks are 25% with nine right signs in ten for each of the first two groups, and 0.5 eV for the third. By those, the first misses. Without GeO₂'s values, whose miss led us to change Ge's PAW file, the first group was 0.29 eV (26.6%) off, and the first misses. 49 more measured values have no calculated one. A measured peak's assignment to a bonding is itself often inferred, and some were measured on another shell, as Ga's and Ge's 3d. Of the shifts in the first two groups, O's 12 were 0.50 eV (32.1%) off. As a test of the frozen core, HSE06's shifts between gas molecules were set against all-electron ΔSCF in PySCF: O 1s was, on average over 15 shifts, 0.02 eV (1%) off. Each value is one atom's, in one small model, and atoms of one bonding differ by a few tenths of an eV in a glass. The core is frozen but for the hole."], "members": [{"member": "O181 in a stack of amorphous SiO₂ between Pt(111) electrodes, 1.5 Å outside the electrode's outer plane at interface 1", "note": "At a gate the oxide's mean line has the screening of up to three holes, which the metal screens unevenly, so it's uncertain by a few tenths of an eV.", "r²SCAN": -1.84, "LAK": -2.0, "PBEsol": -1.61}, {"member": "O186 in a stack of amorphous SiO₂ between Pt(111) electrodes, 1.7 Å into the amorphous SiO₂ from the electrode's outer plane at interface 2", "note": "At a gate the oxide's mean line has the screening of up to three holes, which the metal screens unevenly, so it's uncertain by a few tenths of an eV.", "r²SCAN": -2.25, "LAK": -2.39, "PBEsol": -2.02}], "agreement": {"margin": 0.1, "all methods": {"on_each_member's_sign": {"agree": 2, "disagree": 0}, "on_each_pair's_order": {"agree": 1, "disagree": 0}}, "LAK against r²SCAN": {"on_each_member's_sign": {"agree": 2, "disagree": 0}, "on_each_pair's_order": {"agree": 1, "disagree": 0}, "mean_difference": -0.15, "mean_absolute_difference_as_percent_of_the_mean_size": 7.3, "mean_absolute_difference_in_changes_between_members_as_percent_of_their_mean_size": 4.9}, "PBEsol against r²SCAN": {"on_each_member's_sign": {"agree": 2, "disagree": 0}, "on_each_pair's_order": {"agree": 1, "disagree": 0}, "mean_difference": 0.23, "mean_absolute_difference_as_percent_of_the_mean_size": 11.2, "mean_absolute_difference_in_changes_between_members_as_percent_of_their_mean_size": 0.0}}}]}